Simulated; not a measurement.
{"material": "amorphous Ni₅₂B₄₀P₈", "nominal_atomic_percent": {"B": 40.0, "Ni": 52.0, "P": 8.0}, "how_its_cells_were_made": "The learned potential PET-MAD-S 1.6 cooled 6 melts of about 100 atoms (starting temperature 2100 to 2500 K) at 57 to 70 K/ps, with its pressure corrected to DFT's, to 45% of their starting temperature, and then to 300 K in a few ps. VASP, in r²SCAN at one k-point, without spin, then relaxed each glass's atoms and volume at 0 K. So fast a quench leaves more disorder than a real glass has, and the composition may really crystallise or unmix.", "cell": "Number 6 of 6. One cell's values scatter about the glass's.", "atoms_in_the_cell": {"B": 40, "Ni": 52, "P": 8}, "structure": {"method": "A learned potential's quench, relaxed in r²SCAN by VASP.", "cubic_cell_side_angstrom": 9.68, "positions_angstrom": {"B": [[4.91, 6.12, 2.58], [6.23, 5.14, 1.73], [1.35, 4.28, 5.87], [0.03, 7.29, 7.03], [2.91, 0.48, 8.97], [2.64, 4.15, 4.42], [1.66, 7.13, 6.58], [0.13, 3.64, 2.8], [1.44, 7.3, 3.98], [3.51, 5.37, 3.3], [1.6, 7.66, 0.58], [5.86, 5.18, 0.01], [6.05, 2.67, 4.31], [7.95, 3.28, 6.95], [3.23, 7.86, 6.6], [1.64, 9.31, 0.05], [8.83, 2.98, 8.52], [6.48, 0.64, 3.94], [0.33, 6.47, 0.84], [7.16, 2.54, 8.34], [1.33, 7.4, 2.25], [7.46, 1.88, 1.55], [0.78, 3.99, 4.35], [5.74, 3.59, 8.87], [6.54, 3.24, 2.27], [4.33, 7.91, 5.2], [7.96, 8.07, 1.07], [8.67, 6.32, 8.28], [9.5, 4.97, 1.69], [1.73, 4.53, 7.54], [5.3, 8.41, 8.7], [2.7, 8.3, 4.89], [7.31, 2.42, 5.5], [4.75, 7.89, 2.22], [8.13, 9.54, 0.01], [7.98, 1.66, 9.57], [5.87, 9.08, 2.82], [1.04, 3.61, 1.23], [0.79, 2.85, 9.3], [4.63, 0.23, 9.41]], "Ni": [[4.24, 9.43, 3.85], [7.35, 3.61, 0.45], [2.02, 2.08, 7.72], [7.83, 6.06, 0.63], [7.74, 0.0, 2.43], [9.44, 7.99, 9.25], [5.74, 0.97, 5.72], [3.34, 5.98, 7.56], [9.33, 2.79, 5.56], [4.16, 9.57, 7.41], [0.16, 0.98, 8.98], [1.65, 8.97, 7.64], [5.25, 7.38, 6.95], [4.34, 2.07, 8.7], [7.13, 7.75, 8.71], [7.78, 6.97, 6.45], [7.11, 4.48, 5.3], [9.65, 4.63, 9.45], [1.22, 6.35, 8.46], [3.21, 6.73, 1.68], [6.49, 0.59, 8.53], [8.14, 0.51, 5.18], [2.81, 3.57, 2.34], [3.33, 3.95, 6.37], [9.12, 6.82, 2.69], [9.58, 1.85, 1.68], [9.36, 4.77, 7.06], [8.79, 9.15, 7.33], [2.22, 1.78, 0.66], [1.34, 2.09, 3.74], [2.85, 6.16, 5.12], [1.88, 9.23, 3.31], [4.85, 3.55, 0.96], [7.0, 5.1, 8.01], [0.25, 9.05, 1.56], [3.33, 7.87, 9.07], [5.49, 1.51, 2.45], [1.46, 5.45, 3.08], [2.58, 4.12, 9.29], [5.37, 6.25, 4.65], [0.6, 8.65, 5.38], [3.53, 9.36, 1.33], [0.23, 6.21, 5.16], [5.82, 3.1, 6.94], [6.66, 7.2, 2.5], [7.99, 2.32, 3.48], [3.93, 2.45, 4.4], [7.88, 4.68, 2.84], [5.24, 4.24, 3.33], [2.46, 0.62, 5.56], [5.98, 8.98, 0.85], [6.37, 8.41, 4.71]], "P": [[5.23, 5.19, 6.54], [3.14, 1.38, 2.65], [9.6, 0.42, 3.54], [4.05, 5.75, 9.6], [6.77, 9.0, 6.75], [3.91, 1.89, 6.51], [0.46, 0.96, 6.55], [7.72, 6.42, 4.36]]}}, "density": {"method": "The volume that VASP's r²SCAN gave after the learned potential's quench.", "known_error": "Against 31 measured amorphous metals it was 3% high on average, and its root-mean-square error in a change was 9%.", "g_per_cm3": 6.83}, "resistivity": {"method": "Calculated by the Kubo–Greenwood formula, in r²SCAN without spin, by our plane-wave PAW DFT code, at 500 eV on a shifted 3×3×3 mesh. The formula's delta function is broadened to a half-width of 0.1 eV at 1/e of its height. The conductivity is averaged over the axes. The structure is VASP's relaxed one, with no thermal motion, so the temperature enters only by the Fermi function. Spin–orbit coupling, localisation beyond the cell, and a real sample's impurities, voids and surfaces are left out.", "known_error": "It narrowly missed our bar on 93 measured amorphous metals with under 40% of Mn, Fe and Co. It was about 10% low on average, and the root-mean-square error of the logarithm was 26% (32% among films), against 53% for one constant. By a split made afterwards, the 71 that are based on transition metals give 21% against 28%, with 83% of clearly different pairs in the right order, where our bar is 85%. All ten that measure over 300 µΩ cm came out at 0.4 to 0.7 of that. Only one of the 93 held nitrogen, and none was a boride or phosphide of an early transition metal.", "at_300_k_microohm_cm": 188.0, "at_other_broadenings_microohm_cm": {"0.05 eV": 218.0, "0.2 eV": 183.0, "0.4 eV": 188.0}, "notes_on_the_results": {"cautions": ["Among the checked alloys that were calculated at 100 to 200 µΩ cm, one constant did as well as this method (22%), so a small difference from another such alloy may not be real."]}}, "density_of_states": {"method": "Our sums over the same levels, in r²SCAN without spin, by our plane-wave PAW DFT code, each broadened by exp(−x²/s²) with s = 0.15 eV, and counting both spins.", "known_error": "It wasn't checked against measurements. A measured Sommerfeld coefficient is larger than the bare one, by the electrons' coupling to vibrations and spins.", "at_the_fermi_level_per_ev_and_atom": 0.39}, "run_times": ["r²SCAN ground state and Kubo–Greenwood sums in our DFT code (100 atoms): 103 s on 16 vCPUs (AMD EPYC)."]}